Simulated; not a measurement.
{"formula": "TiPd3In2", "space_group": "Cmmm", "property": "electric field gradients and quadrupole couplings", "method": {"name": "r²SCAN", "program": "our DFT code", "known_error": "In our tests on 74 crystals, 83 quadrupole couplings of various elements lay typically 10% from the measured ones, and within 25% four times in five, though small ones can be far off."}, "notes": ["The gradients are for atoms at rest. Vzz is the tensor's principal value of largest size. A coupling is the size of eQVzz/h, for the isotope's tabulated quadrupole moment Q (Stone, IAEA, INDC(NDS)-0833, 2021). A site's number counts its element's sites in the structure's order.", "Spin–orbit coupling is left out, which can move the gradients at and beside In. In our tests it moved some heavy elements' by next to nothing, and Bi's in Bi₂Se₃ by over half."], "caution": "Some of these results are doubtful; see the notes after them.", "values": {"sites": {"Ti": {"Vzz_1e21_V_per_m2": -1.02, "asymmetry": 0.97, "isotope": "49Ti", "quadrupole_coupling_size_MHz": 6.09, "highest_NQR_line_MHz": 1.17}, "Pd1": {"Vzz_1e21_V_per_m2": -2.5, "asymmetry": 0.61, "isotope": "105Pd", "quadrupole_coupling_size_MHz": 40.0, "highest_NQR_line_MHz": 11.3}, "Pd2": {"Vzz_1e21_V_per_m2": -5.15, "asymmetry": 0.59, "isotope": "105Pd", "quadrupole_coupling_size_MHz": 82.2, "highest_NQR_line_MHz": 23.3}, "In1": {"Vzz_1e21_V_per_m2": 9.18, "asymmetry": 0.01, "Vzz_axis": "along c", "isotope": "115In", "quadrupole_coupling_size_MHz": 171, "highest_NQR_line_MHz": 28.5}, "In2": {"Vzz_1e21_V_per_m2": 7.23, "asymmetry": 0.87, "Vzz_axis": "along b", "isotope": "115In", "quadrupole_coupling_size_MHz": 135, "highest_NQR_line_MHz": 21.0}, "In3": {"Vzz_1e21_V_per_m2": -11.5, "asymmetry": 0.54, "Vzz_axis": "along c", "isotope": "115In", "quadrupole_coupling_size_MHz": 215, "highest_NQR_line_MHz": 35.0}}}, "structure": {"cell": {"a": 4.579, "b": 13.796, "c": 6.428}, "sites": [["Ti", "4i", 0, 0.1627, 0], ["Pd", "4k", 0, 0, 0.2449], ["Pd", "8n", 0, 0.3233, 0.2228], ["In", "2b", 0.5, 0, 0], ["In", "2c", 0.5, 0, 0.5], ["In", "4j", 0, 0.1675, 0.5]], "relaxed_in": "r²SCAN", "starting_structure": "a calculated one from the Alexandria database"}, "ground_state": {"method": "r²SCAN", "program": "our DFT code", "energy_above_hull_meV_per_atom": 4, "magnetic_order": "none"}, "notes_on_the_results": {"notes": ["By Löwdin's projections, In1's p orbital along the axis of Vzz holds 0.70 electrons, and the two across it 0.89 each on average; In2's p orbital along the axis of Vzz holds 0.68 electrons, and the two across it 0.73 each on average; In3's p orbital along the axis of Vzz holds 0.96 electrons, and the two across it 0.71 each on average. These counts move charge from anions to cations, so they compare only between sites with like neighbours, and to about 0.03 electron. In our tests such counts followed large changes of a gradient, but not always those of about 10%.", "The gradient at Pd1 and Pd2 is what is left of large parts that cancel. In our repeats of gradients over 0.3 × 10²¹ V/m² that passed our other checks, our DFT code's and VASP's sizes differed by over a quarter at 3 of 36 sites of Pd and 12 of 55 of Pt.", "At Ti, Pd1 and Pd2, a coarser mesh of k-points may change the gradient by up to a quarter, or by 0.04 × 10²¹ V/m² where it is small.", "Where the asymmetry is near 1, Vzz's sign and axis say little."]}, "run_times": {"this_property": ["Our DFT code, r²SCAN single point with electric field gradients (12 atoms, 900 k-points): 20 s on 16 vCPUs (AMD EPYC).", "Our DFT code, r²SCAN single point with electric field gradients (12 atoms, 432 k-points): 47 s on 4 vCPUs (AMD EPYC).", "Our DFT code, r²SCAN single point (12 atoms, 432 k-points): 50 s on 4 vCPUs (AMD EPYC).", "Together these used 12 vCPU-minutes."]}}